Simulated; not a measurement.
{"formula": "Bi2CuPtO6", "space_group": "P2_1/c", "property": "magnetic ground state among collinear orders", "method": {"name": "r²SCAN", "program": "dft", "known_error": "On insulators without a U in our tests, it told rightly whether a magnet has a net moment or is an antiferromagnet in 124 of 135, missed measured ordered moments by 0.4 μB on average, and gave an order to 9 of 22 that really have none. Its competing phases and elements may have used any of our builds. Put on one zero, their energies agreed within 0.13 meV per atom in nine of ten, but about one magnetic run in fifty ended in another state."}, "notes": ["The moments are spins alone, and a site's is that within a sphere whose radius is about 0.4 of its atom's shortest bond.", "A label such as O1 counts that element's sites, in the structure's order.", "The values with spin–orbit coupling rest on a further run, with no atom moved and the spins started along c. All the others leave it out.", "r²SCAN binds monovalent Cu in oxides too weakly against divalent Cu and the metal, by about 0.1 eV for each Cu atom in our test against measurement. So it makes Cu₂O unstable against CuO and Cu, though the real one is stable."], "caution": "Some of these results are doubtful; see the notes after them.", "structure": {"cell": {"a": 5.441, "b": 5.394, "c": 10.367, "beta": 120.7}, "sites": [["Bi", "4e", 0.2164, 0.0525, 0.7127], ["Cu", "2a", 0, 0, 0], ["Pt", "2d", 0.5, 0, 0.5], ["O", "4e", 0.1812, 0.6901, 0.0011], ["O", "4e", 0.1975, 0.0589, 0.2837], ["O", "4e", 0.347, 0.2175, 0.071]], "relaxed_in": "r²SCAN", "starting_structure": "a calculated one from the Alexandria database"}, "values": {"magnetic_order": "antiferromagnetic", "kind_of_order_is_decided_in_this_method": true, "net_moment_μB_per_formula_unit": 0.0, "site_moments_μB": {"Cu": [0.59, -0.59], "O1": [0.07, -0.07], "O3": [0.09, -0.09]}, "with_spin_orbit": {"sizes_of_spin_moments_μB": {"Cu": 0.59}}, "without_it_on_the_same_k_points": {"sizes_of_spin_moments_μB": {"Cu": 0.59}}, "list_of_orders": [{"order": "the ground state's order (spins opposed in all of the Cu–Cu pairs at 5.39 Å, all at 5.44 Å and half at 5.84 Å)", "energy_meV_per_magnetic_atom": -7.2}, {"order": "spins opposed in none of the Cu–Cu pairs at 5.39 Å, all at 5.44 Å and all at 5.84 Å", "energy_meV_per_magnetic_atom": -2.5}, {"order": "spins opposed in none of the Cu–Cu pairs at 5.39 Å, all at 5.44 Å and half at 5.84 Å", "energy_meV_per_magnetic_atom": -2.3}, {"order": "spins opposed in none of the Cu–Cu pairs at 5.39 Å, all at 5.44 Å and none at 5.84 Å", "energy_meV_per_magnetic_atom": -2.2}, {"order": "parallel spins", "energy_meV_per_magnetic_atom": 0}]}, "ground_state": {"method": "r²SCAN", "program": "dft", "energy_above_hull_meV_per_atom": 72}, "notes_on_the_results": {"notes": ["By their coarse meshes of k-points, the list's energies can be several meV off.", "Spins are opposed in all of the Cu–Cu pairs at 5.39 Å and in all at 5.44 Å. The spins form alternating (1 1 −1) layers, 3.8 Å apart.", "This is the lowest state found from nine collinear starts. The list's distances and energies, per Cu, are from rougher runs with fewer k-points, on the structure relaxed from parallel spins. With the full k-points, and relaxed only where that promised a gain, this state lies 7.2 meV per Cu below parallel spins. Relaxing this order promised next to no gain, so its structure is the one to which the parallel start relaxed. The list leaves out further states, from −0.4 up.", "The ground state's band edges weren't searched for again with spin–orbit coupling, so its gap with that may be too wide.", "Without a U, the gap in r²SCAN of a compound with moments on an open d shell can be several times too narrow."]}}